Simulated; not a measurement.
{"property": "binding energies and charge levels of a defect pair", "host": "silicon", "formula": "Si", "space_group": "Fd-3m", "defect": "Ge on a site of Si next to an interstitial Si", "symbol": "Ge_Si–Si_i", "method": "The defects' values and the gaps are calculated by DFT, and not measured. The main ones are the hybrid HSE06's, with r²SCAN's beside them where those were obtained. The program is the DFT code, a plane-wave PAW code, at 420 eV, with one mean-value k-point in each supercell. In every functional the cell is held at r²SCAN's lattice, and the host's sites and the distances between them are r²SCAN's. At each charge r²SCAN relaxed many starts in the small cell (sites, bonds made or broken, spins and random moves), and the best of those in the main cell. HSE06 then relaxed the best few at the charges that might be stable, with further starts where a carrier might settle on one atom. In the main cell the lowest states' energies add r²SCAN's change from that k-point to a 2×2×2 mesh. Charged cells have Kumagai and Oba's correction (Phys. Rev. B 89, 195205), by our own code, with the static permittivity. Band edges are the perfect crystal's in the same functional, a hybrid's from a coarse mesh plus r²SCAN's change to a fine one, and they aren't shifted to the measured gap. As a check of the size, r²SCAN's lowest structures were relaxed again in the large cell. There is no spin–orbit coupling, dispersion term or vibrational energy. Each run's spin is collinear and fixed. Open shells with no net spin were tried only on dangling bonds in a covalent crystal, or where some moments had turned over by themselves. Holes on separate anions were mostly tried only with parallel spins, so their net spin is undecided.", "known_error": "Against 60 measured levels of pairs, most of them in Si and none a deep one in an oxide, this method's HSE06 missed by 0.09 eV on average and by at most 0.42, so close levels or spins may be in the wrong order, and 14 of the 60 came out metastable or at or beyond a band's edge. Against 18 measured binding energies HSE06 missed by 0.21 eV on average and by at most 0.74, nearly always binding too strongly. Other functionals' values weren't checked against measurements. Levels in wide-gap oxides and nitrides are probably less sure, since they move with the share of exact exchange. The large cell moved about 95% of r²SCAN's levels and bindings by 0.09 eV or less, though it tends to move a layered host's further. Searching 61 defects again, with three times the random moves, found a lower state in HSE06 for 5 of them, by 0.2 to 0.5 eV, and at 7 of 183 stable charges.", "definitions": "The two parts are nearest neighbours of their kinds of site, and an interstitial lies beside its partner or on an atom beside it. A binding energy is the separate parts' energy less the pair's, so it's positive where they attract. At a fixed charge the parts share it in the cheapest way that their counted states allow, which may leave a hole (h⁺) or an electron (e⁻) to the crystal. At a given Fermi level each has its own stable charge, and electrons come and go at that level. A neutral defect is the lowest of its neutral state and its charged ones with their carriers given to the crystal, at the band's edge or self-trapped. Each charge has the lowest sites, shape and spin that were found for it, so a level may join states on unlike sites. Levels are thermodynamic. Stable charges, structures and unlabelled values are HSE06's. A level at or just beyond an edge is of a localised state, and may lie inside the real gap, above all where HSE06's is too narrow. Another functional's values are for the same charges, from its own valence band, and may lie outside its own gap. They're left out where no such state was obtained in it, or its lowest isn't counted. A state isn't counted if a carrier has over 30% of its weight spread on the far half of the atoms, so shallow, hydrogen-like levels are missing, and such a donor or acceptor shows as charged across the gap. Nor is one in which the host breaks down at an extreme charge, by joining its anions with more holes than the parts bring or by further atoms leaving their sites, though most that have a milder charge's shape do count, as do most pairs with v_O at +2. Such states weren't searched in full. A state's energy is its cell's less the perfect cell's, with its electrons exchanged at the valence band's top and no reservoir for its atoms. Its nearest atoms are in Å from its middle. An atom's moment is the spin in its share of the cell, which can be a neighbour's dangling bond's. A small v is a vacancy.", "notes_with_values_in_HSE06_unless_they_name_another_method": [], "band_gap_eV": {"HSE06": 1.14, "r2SCAN": 0.77}, "binding_energies": {"at_fixed_charge": [{"reaction": "Ge_Si(0) + Si_i(+2) → Ge_Si–Si_i(+2)", "binding_eV": {"HSE06": 0.02, "r2SCAN": 0.01, "r2SCAN_in_the_large_cell": 0.01}}, {"reaction": "Ge_Si(0) + Si_i(0) → Ge_Si–Si_i(0)", "binding_eV": {"HSE06": 0.09, "r2SCAN": 0.01, "r2SCAN_in_the_large_cell": 0.03}}, {"reaction": "Ge_Si(0) + Si_i(-1) → Ge_Si–Si_i(-1)", "binding_eV": {"HSE06": 0.06, "r2SCAN": 0.03, "r2SCAN_in_the_large_cell": 0.04}}], "by_fermi_level_in_HSE06": [{"fermi_level": "the valence band's top", "reaction": "Ge_Si(0) + Si_i(+2) → Ge_Si–Si_i(+2)", "binding_eV": {"HSE06": 0.02}}, {"fermi_level": "mid-gap", "reaction": "Ge_Si(0) + Si_i(+2) → Ge_Si–Si_i(+2)", "binding_eV": {"HSE06": 0.02}}, {"fermi_level": "the conduction band's bottom", "reaction": "Ge_Si(0) + Si_i(-1) → Ge_Si–Si_i(-1)", "binding_eV": {"HSE06": 0.06}}], "between_neutral_defects_in_HSE06": {"binding_eV": {"HSE06": 0.09}, "with_their_carriers_in_the_crystal": []}}, "stable_charges_in_HSE06": [2, 0, -1], "charge_transition_levels": [{"transition": "(+2/0)", "above_valence_band_eV": {"HSE06": 0.62, "r2SCAN": 0.44, "r2SCAN_in_the_large_cell": 0.43}, "below_conduction_band_in_HSE06_eV": 0.52}, {"transition": "(0/-1)", "above_valence_band_eV": {"HSE06": 1.13, "r2SCAN": 0.81, "r2SCAN_in_the_large_cell": 0.79}, "below_conduction_band_in_HSE06_eV": 0.01}], "levels_of_metastable_charges_between": [{"transition": "(+2/+1)", "above_valence_band_eV": {"HSE06": 0.72, "r2SCAN": 0.44}, "below_conduction_band_in_HSE06_eV": 0.42}, {"transition": "(+1/0)", "above_valence_band_eV": {"HSE06": 0.53, "r2SCAN": 0.44}, "below_conduction_band_in_HSE06_eV": 0.62}], "parts_alone": {"Ge_Si": {"stable_charges_in_HSE06": [0], "charge_transition_levels": []}, "Si_i": {"stable_charges_in_HSE06": [2, 0, -1], "charge_transition_levels": [{"transition": "(+2/0)", "above_valence_band_eV": {"HSE06": 0.66, "r2SCAN": 0.44, "r2SCAN_in_the_large_cell": 0.44}, "below_conduction_band_in_HSE06_eV": 0.49}, {"transition": "(0/-1)", "above_valence_band_eV": {"HSE06": 1.1, "r2SCAN": 0.83, "r2SCAN_in_the_large_cell": 0.8}, "below_conduction_band_in_HSE06_eV": 0.04}], "levels_of_metastable_charges_between": [{"transition": "(+2/+1)", "above_valence_band_eV": {"HSE06": 0.69, "r2SCAN": 0.42, "r2SCAN_in_the_large_cell": 0.42}, "below_conduction_band_in_HSE06_eV": 0.45}, {"transition": "(+1/0)", "above_valence_band_eV": {"HSE06": 0.62, "r2SCAN": 0.46, "r2SCAN_in_the_large_cell": 0.45}, "below_conduction_band_in_HSE06_eV": 0.53}]}}, "states": [{"method": "HSE06, with r²SCAN's change to the finer mesh in its energy", "charge": 2, "stable_for_fermi_levels_eV": [0.0, 0.62], "net_spin_μB": 0, "structure": "One Si lies between the sites, with 9 Si at 2.47 to 2.79 Å and 1 Ge at 2.79 Å. One Ge lies on a 4-fold site of Si, with 5 Si at 2.40 to 2.79 Å. Those two atoms are 2.79 Å apart.", "energy_eV": {"HSE06": -4292.986}, "of_which_Kumagai_Oba_correction_eV": 0.534, "nearest_atoms": ["Si 0.00 -1.40 0.00", "Ge 0.00 1.40 0.00", "Si -1.41 2.72 1.41", "Si 1.41 2.73 -1.41", "Si 1.44 -0.01 1.44", "Si -1.44 -0.01 -1.44", "Si 1.42 -2.84 -1.42", "Si -1.43 -2.84 1.42", "Si 0.00 -1.42 2.78", "Si 2.78 -1.42 0.00", "Si -2.78 -1.42 0.00", "Si 0.00 -1.42 -2.78", "Si 0.00 -4.19 0.00"], "next_state_found": {"method": "HSE06, with r²SCAN's change to the finer mesh in its energy", "higher_by_eV": {"HSE06": 0.07}, "net_spin_μB": 0, "structure": "One Si lies between the sites, with 9 Si at 2.47 to 2.80 Å and 1 Ge at 2.51 Å. One Ge lies on a 4-fold site of Si, with 5 Si at 2.39 to 2.51 Å. Those two atoms are 2.51 Å apart."}}, {"method": "HSE06, with r²SCAN's change to the finer mesh in its energy", "charge": 1, "stable_for_fermi_levels_eV": null, "net_spin_μB": 1, "structure": "One Si lies between the sites, with 9 Si at 2.41 to 3.08 Å and 1 Ge at 3.09 Å. One Ge lies on a 4-fold site of Si, with 4 Si at 2.39 to 2.43 Å. Those two atoms are 3.09 Å apart. Its largest moments, in μB, are 0.25 on Si.", "energy_eV": {"HSE06": -4292.266}, "of_which_Kumagai_Oba_correction_eV": 0.167}, {"method": "HSE06, with r²SCAN's change to the finer mesh in its energy", "charge": 0, "stable_for_fermi_levels_eV": [0.62, 1.13], "net_spin_μB": 0, "structure": "One Si lies between the sites, with 6 Si at 2.32 to 2.93 Å and 1 Ge at 2.46 Å. One Ge lies between the sites, with 7 Si at 2.37 to 2.90 Å. A 4-fold site of Si is empty, 1.40 Å from the Si and 1.44 Å from the Ge. Those two atoms are 2.46 Å apart.", "energy_eV": {"HSE06": -4291.74}, "of_which_Kumagai_Oba_correction_eV": 0, "nearest_atoms": ["Si -0.86 -0.24 -0.86", "Ge 0.87 -0.23 0.88", "Si -1.48 1.91 -1.46", "Si 1.49 1.97 1.51", "Si -1.50 -0.98 1.42", "Si 1.42 -1.01 -1.50", "Si 2.82 0.54 2.82", "Si -2.82 0.52 -2.82", "Si 0.03 -2.25 2.73", "Si -2.77 -2.27 -0.07", "Si 2.75 -2.27 0.00", "Si -0.05 -2.29 -2.80"], "next_state_found": {"method": "HSE06, with r²SCAN's change to the finer mesh in its energy", "higher_by_eV": {"HSE06": 0.1}, "net_spin_μB": 0, "structure": "One Si lies between the sites, with 1 Ge at 2.36 Å and 6 Si at 2.40 to 2.89 Å. One Si lies between the sites, with 7 Si at 2.32 to 2.93 Å. One Ge lies on a 4-fold site of Si, with 4 Si at 2.36 to 2.40 Å. A 4-fold site of Si is empty, 1.42 Å from the Si, 1.38 Å from the Si and 2.53 Å from the Ge."}}, {"method": "HSE06, with r²SCAN's change to the finer mesh in its energy", "charge": -1, "stable_for_fermi_levels_eV": [1.13, 1.14], "net_spin_μB": 1, "structure": "One Ge lies between the sites, with 7 Si at 2.33 to 2.94 Å. One Si lies between the sites, with 6 Si at 2.28 to 2.95 Å and 1 Ge at 2.51 Å. A 4-fold site of Si is empty, 1.42 Å from the Ge and 1.41 Å from the Si. Those two atoms are 2.51 Å apart. Its largest moments, in μB, are 0.15 on Ge and 0.14 on Si.", "energy_eV": {"HSE06": -4290.607}, "of_which_Kumagai_Oba_correction_eV": 0.024, "nearest_atoms": ["Ge 0.20 0.89 0.89", "Si 0.23 -0.88 -0.88", "Si -1.90 -1.47 -1.47", "Si -1.96 1.51 1.51", "Si 1.00 1.39 -1.45", "Si 1.01 -1.44 1.39", "Si -0.48 -2.80 -2.80", "Si -0.49 2.82 2.82", "Si 2.31 0.00 2.74", "Si 2.31 2.74 0.00", "Si 2.33 -2.77 -0.03", "Si 2.33 -0.02 -2.77", "Si 0.91 1.38 4.07", "Si 0.91 4.07 1.37"], "next_state_found": {"method": "HSE06, with r²SCAN's change to the finer mesh in its energy", "higher_by_eV": {"HSE06": 0.1}, "net_spin_μB": 1, "structure": "One Si lies between the sites, with 1 Ge at 2.33 Å and 6 Si at 2.45 to 2.93 Å. One Si lies between the sites, with 7 Si at 2.28 to 2.94 Å. One Ge lies on a 4-fold site of Si, with 4 Si at 2.33 to 2.41 Å. A 4-fold site of Si is empty, 1.39 Å from the Si, 1.40 Å from the Si and 2.55 Å from the Ge. Its largest moments, in μB, are 0.16 on Si and 0.14 on Si."}}, {"method": "HSE06, with r²SCAN's change to the finer mesh in its energy", "charge": -2, "stable_for_fermi_levels_eV": null, "net_spin_μB": 0, "structure": "One Ge lies between the sites, with 7 Si at 2.31 to 2.97 Å. One Si lies between the sites, with 4 Si at 2.26 to 2.78 Å and 1 Ge at 2.53 Å. A 4-fold site of Si is empty, 1.42 Å from the Ge and 1.39 Å from the Si. Those two atoms are 2.53 Å apart.", "energy_eV": {"HSE06": -4289.181}, "of_which_Kumagai_Oba_correction_eV": 0.224}], "search": {"charges_tried": [-2, -1, 0, 1, 2, 3, 4], "r2SCAN_relaxations_in_the_small_cell": 362, "r2SCAN_relaxations_in_the_main_cell": 33, "HSE06_relaxations": 22}, "host_crystal": {"lattice": "relaxed in r²SCAN", "primitive_cell_Å": ["0.0000 2.7221 -2.7221", "-2.7221 -2.7221 0.0000", "0.0000 2.7221 2.7221"], "atoms_Å": ["Si -2.0415 0.6805 -2.0416", "Si -0.6805 2.0416 2.0416"], "static_permittivity_in_r2SCAN_xx_yy_zz": [11.7, 11.7, 11.7], "supercells": {"small": {"atoms": 64, "nearest_image_Å": 10.9}, "main": {"atoms": 216, "nearest_image_Å": 16.3, "matrix": [[-3, -6, -3], [-3, 0, 3], [-3, 0, -3]], "k_point": [0.23, -0.23, -0.25]}, "large": {"atoms": 512, "nearest_image_Å": 21.8}}}, "run_times": ["search of many r²SCAN relaxations, four at a time, in the small cell, 11 runs (64 to 65 atoms): 402 to 1,497 s each on 16 vCPUs (AMD EPYC).", "r²SCAN relaxation, in the main cell, 34 runs: 70 to 436 s each on 8 vCPUs (AMD EPYC, Intel Xeon).", "HSE06 band edges, in the primitive cell (2 atoms): 7 s on 32 vCPUs (AMD EPYC).", "r²SCAN band edges, in the primitive cell, 2 runs (2 atoms): 6 to 14 s each on 32 vCPUs (AMD EPYC).", "HSE06 relaxation, in the main cell, 23 runs: 7 to 28 s each on one H100.", "r²SCAN single point, in the main cell on 2×2×2 k-points, 29 runs: 87 to 360 s each on 16 vCPUs (AMD EPYC, Intel Xeon).", "r²SCAN single point, in the main cell, 14 runs: 48 to 190 s each on 8 vCPUs (AMD EPYC).", "r²SCAN relaxation, in the large cell: 113 s on 32 vCPUs (AMD EPYC).", "r²SCAN relaxation, in the large cell, 3 runs: 8 to 19 s each on one H100."]}